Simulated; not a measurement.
{"material": "R-3c Al₂O₃(0001) on Fm-3m Al(111)", "what": "A dielectric film's permittivity, and the inverse capacitance of its ideal interface, calculated in r²SCAN+rVV10", "check_against_measurements": "The interface capacitance from this method failed its check against measurements, so it is only an ideal, abrupt interface's and shouldn't be taken for a real device's. On six measured capacitors it did worse than guessing, being about 60 m²/F too low for two of amorphous Al₂O₃, for which sapphire stood in, and from 7 too low to 9 too high for the others. The permittivities were far better than guessing, but also missed the bars that were set beforehand: the static one through a few crystals with soft modes, and the electronic one narrowly.", "cell": {"method": "Both lattices are from r²SCAN+rVV10 in VASP, and the electrode is strained to fit the film. This is the pair's smallest fit, whose faces needn't be those that would grow. The learned potential PET-MAD, with D3's dispersion, relaxed 32 placings and chose the endings and how the two lie. r²SCAN+rVV10 in our DFT code then relaxed the stack to 0.01 eV/Å, within any symmetry that it nearly had, and with the electrode's last 3 Å held where that potential left it. The DFT runs have no spin. It wasn't searched for unstable modes, and nothing tests whether the two would react.", "film": {"bulk_lattice_lengths_A": [4.749, 4.749, 12.952], "atoms": 50, "thickness_between_outer_atoms_A": 20.1, "plane_at_the_interface_before_relaxing": "1 Al"}, "electrode": {"bulk_lattice_lengths_A": [3.978, 3.978, 3.978], "atoms": 15, "thickness_between_outer_atoms_A": 10.1, "plane_at_the_interface_before_relaxing": "3 Al", "strain_in_the_plane": "−2.5% and −2.5%"}, "shortest_distance_across": "2.00 Å, from the electrode's Al to the film's O"}, "definitions": "The permittivity is along the film's normal. For a film of thickness t, 1/C per area is t/(ε ε₀) plus this one interface's inverse capacitance, and a capacitor's other interface adds its own. t counts from where the film would begin if all its atoms had the density of its middle, and each Å by which that plane is moved into the film adds 11.29/ε m²/F. A negative value only means that the film acts thinner than t. The added oxide thickness is the same quantity in Å of SiO₂. The electrode's imperfect screening is included. A small part of that, the Fermi level's rise within its bands, was worked out from its levels outside the program. Here t counts from 1.10 Å above the electrode's highest atom. Our DFT code's own output counts t from the input's dielectric_boundary, midway between the two sides, and lacks that small part, so it prints another value.", "with_relaxed_ions": {"method": "r²SCAN+rVV10, on 6×6 k-points with 0.15 eV of Gaussian smearing. A charged sheet over the film draws in 3×10¹² electrons per cm², and the values come from a straight line through the potential's change in the film. The ions relax in its field, at 0 K, with the film free along its normal and in shear but clamped in its plane. Constant forces cancel those that the first relaxation left.", "program": "Our DFT code (PAW, 500 eV)", "known_error": "The permittivity was a median of 4% from measurements at room temperature, on 39 crystals, but four of the five measured above 30 came out 18 to 110% too high. The inverse capacitance failed its check, and in trials on about 40 stacks a thicker film, a tighter relaxation or an electrode's finer k-mesh moved it by up to 0.8 m²/F, but for one that then fell into another structure.", "warnings": ["Some of these results are doubtful; see the notes after them."], "errors_from_the_lines_bend_and_any_leak_alone": {"permittivity": 0.2, "inverse_capacitance_m2_per_F": 0.2}, "static_permittivity": 11.3, "inverse_interface_capacitance_m2_per_F": -0.6, "added_oxide_thickness_A": -0.2, "notes_on_the_results": {"warnings": ["The gate stack's results may be inaccurate because the permittivity varies by 1.6% near the middle of the film. Use a thicker film of one material."]}}, "with_frozen_ions": {"method": "r²SCAN+rVV10, on 6×6 k-points with 0.15 eV of Gaussian smearing. A charged sheet over the film draws in 3×10¹² electrons per cm², and the values come from a straight line through the potential's change in the film. The ions are frozen.", "program": "Our DFT code (PAW, 500 eV)", "known_error": "The permittivity was 5% too high on average, against 36 measured crystals. This inverse capacitance wasn't compared with measurements. A k-mesh twice as fine moved it by up to 0.3 m²/F on ten electrodes. VASP repeated it within 0.5 on five of the six stacks that had a value in both codes.", "errors_from_the_lines_bend_and_any_leak_alone": {"permittivity": 0.003, "inverse_capacitance_m2_per_F": 0.04}, "electronic_permittivity": 3.09, "inverse_interface_capacitance_m2_per_F": 0.5, "added_oxide_thickness_A": 0.2}, "bulk_crystal": {"method": "The dielectric response of the film's bulk crystal in r²SCAN+rVV10, along the film's normal, at 0 K and in a fixed cell", "program": "our DFT code", "known_error": "Against measurements, the electronic value was 5% too high on average (41 crystals). The static one was a median of 5% off (43), but up to 60% too high where a mode is soft, and over three times too high in rutile.", "pressure_at_this_lattice_GPa": 0.8, "static_permittivity": 11.2, "electronic_permittivity": 3.08}, "structure": {"about": "As relaxed above. The first 50 atoms are the film's.", "cell_in_the_plane_A": [[4.749, 0.0], [-2.375, 4.113]], "symbols": "Al O O O Al Al O O O Al Al O O O Al Al O O O Al Al O O O Al Al O O O Al Al O O O Al Al O O O Al Al O O O Al Al O O O Al Al Al Al Al Al Al Al Al Al Al Al Al Al Al Al", "positions_A": "0.06 0.03 37.92; 3.24 2.67 37.77; 0.94 1.47 37.77; 3.13 0.07 37.77; 0.06 2.77 36.89; 2.44 1.40 36.63; -0.67 1.49 35.62; 1.54 2.78 35.62; -0.68 4.05 35.62; 2.44 4.14 34.74; 0.06 2.77 34.30; 0.79 1.30 33.44; 0.98 4.14 33.44; 3.17 2.89 33.44; 2.44 1.40 32.61; -2.31 4.14 32.12; 1.71 0.14 31.28; 3.89 1.40 31.28; 1.71 2.66 31.28; 0.06 2.77 30.44; 2.44 1.40 29.96; 0.79 4.03 29.12; -1.39 2.77 29.12; 0.79 1.51 29.12; 2.44 4.14 28.28; 0.06 2.77 27.80; 1.71 2.88 26.96; -0.86 4.14 26.96; 4.09 1.29 26.96; 2.44 1.40 26.12; 0.06 0.03 25.64; 3.17 2.66 24.80; 0.98 1.40 24.80; 3.17 0.15 24.80; 0.07 2.78 23.96; 2.44 1.41 23.47; -0.66 1.51 22.63; 1.52 2.78 22.65; -0.66 4.03 22.63; 2.44 4.14 21.80; 0.06 2.78 21.31; 0.83 1.33 20.48; 0.99 4.14 20.46; 3.15 2.88 20.46; 2.47 1.40 19.51; 0.08 0.07 19.21; 1.67 0.17 18.39; 3.96 1.42 18.41; 1.77 2.82 18.10; 0.00 2.83 17.79; 3.59 0.00 6.00; -0.37 1.38 8.36; 2.81 1.37 10.71; 1.23 4.10 13.08; -0.33 1.37 15.38; 1.22 1.37 6.00; 2.01 2.75 8.36; 0.42 2.75 10.74; 1.22 1.39 13.07; 2.10 2.75 16.13; -1.16 2.74 6.00; 2.01 0.01 8.36; 0.43 0.00 10.71; -1.16 2.74 13.14; 2.04 0.03 15.37"}, "run_times": ["structure search with the learned potential PET-MAD and D3 (65 atoms): 180 s on 16 vCPUs (AMD EPYC).", "r²SCAN+rVV10 relaxation of the stack in our DFT code (65 atoms): 171 s on 16 vCPUs (AMD EPYC).", "r²SCAN+rVV10 gating of the stack with frozen ions in our DFT code (65 atoms): 179 s on 16 vCPUs (AMD EPYC).", "r²SCAN+rVV10 gating of the stack with relaxed ions in our DFT code (65 atoms): 1,059 s on 16 vCPUs (AMD EPYC).", "r²SCAN+rVV10 dielectric response of the bulk crystal in our DFT code (10 atoms): 32 s on 16 vCPUs (AMD EPYC)."]}